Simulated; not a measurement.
{"formula": "Sc3Cu4Zn2", "space_group": "C2/m", "property": "optical response and colour of a metal", "method": {"name": "r²SCAN", "program": "dft", "known_error": "In our tests on 21 metals, its reflectance near 633 nm missed the measured one by 4 percentage points in the median, but by 19 to 28 in copper, TiN and AuAl₂, and in an earlier test by 38 in VN."}, "notes": ["The spectrum is that of independent particles, without local fields or spin–orbit coupling. The free electrons' damping isn't calculated, but taken as 0.1 eV. The transitions between bands are smeared by 0.1 eV, and their lifetimes, which would smooth peaks and dips, are left out.", "A reflectance is a flat surface's at normal incidence, and the colour is that of its mirror reflection in daylight. They and ε are means over polarisations. The film is free-standing and has that mean ε, and the sunlight is AM1.5G. The sphere is far smaller than the wavelength, and a value for a range is a mean over photon energy.", "r²SCAN puts the filled d bands of Cu too high, so any transitions from them begin too low, in a true metal by some tenths of an eV.", "The lowest plasmon is taken as the first energy at which ε₁ rises through zero with an ε₂ under 2, or under 5 if that zero is sharp. The strongest peak of energy loss can lie far higher. Over 8 eV ε₁ often grazes zero, so the plasmon can be many eV wide, and another zero could have counted. Its energy hasn't been tested against measurement."], "values": {"unscreened_plasma_energy_of_free_electrons_eV": 3.93, "least_unscreened_plasma_energy_over_polarisations_eV": 3.14, "polarisation_of_plasmon_and_onset": "in the direction in which the crystal conducts best", "lowest_plasmon_eV": 13.05, "interband_onset_eV": null, "reflectance_percent": {"450 nm": 45, "550 nm": 55, "633 nm": 67, "650 nm": 68}, "permittivity_at_633_nm": {"ε1": -11, "ε2": 12}, "interband_ε2": {"0.5 eV": 117, "0.75 eV": 73, "1 eV": 38, "1.25 eV": 28, "1.5 eV": 21, "2 eV": 11, "3 eV": 9.4, "5 eV": 8.2}, "plasmonic_quality_−ε1/ε2_at_633_nm": 0.87, "colour_CIELAB": {"L*": 80, "a*": 5, "b*": 12, "C*": 13}, "sunlight_absorbed_by_an_opaque_piece_percent": 33, "daylight_through_a_10_nm_film_percent": 38, "width_of_hyperbolic_range_eV": 0.0, "absorption_of_a_small_sphere_in_water_um2_per_um3": {"400 to 700 nm": 24, "700 to 1350 nm": 4.3}, "mean_interband_ε2_from_800_to_2500_nm": 50}, "structure": {"cell": {"a": 9.688, "b": 4.228, "c": 7.892, "beta": 117.78}, "sites": [["Sc", "2a", 0, 0, 0], ["Sc", "4i", 0.3494, 0, 0.3136], ["Cu", "4i", 0.0688, 0, 0.4023], ["Cu", "4i", 0.2682, 0, 0.934], ["Zn", "4i", 0.3558, 0, 0.6891]], "relaxed_in": "r²SCAN", "starting_structure": "a calculated one from the Alexandria database"}, "ground_state": {"method": "r²SCAN", "program": "dft", "energy_above_hull_meV_per_atom": 35, "magnetic_order": "none"}, "notes_on_the_results": {"notes": ["The free electrons' plasma energy is 3.93 eV (4.5 along b, 4.0 at 43° from a and 3.1 at 16° from c). The plasmon is given for light polarised in the direction in which the crystal conducts best. That polarisation's ε₁ first rises through zero at 2.76 eV, but with an ε₂ of 8.0 that is too damped to count as a plasmon. The lowest zero that is sharp, or has little loss, is the plasmon at 13.05 eV.", "Up to 8 eV, the mean ε₂ of the transitions between bands has a local peak of 8.2 at 5.0 eV. For light polarised in the direction in which the crystal conducts best, the ε₂ of the transitions between bands is already over 1 at 0.3 eV, the lowest energy that is looked at, so no onset is given. A clear window, in which it stays under 1 just above the plasmon, is looked for only where the plasmon lies under 5 eV.", "At 633 nm, depending on the polarisation, the reflectance runs from 62 to 71%, a contrast of 9 points.", "Between 0.5 and 5 eV, a small sphere of it in water absorbs with its most prominent peak at 4.24 eV, where its cross-section for each volume is 65 μm² per μm³ and ε is −2.3 + 6.5i for the polarisation that absorbs most. The sphere's plasmon needs ε₁ near −3.5 and a small ε₂.", "From 2.60 eV to 3.37 eV, ε₁ is negative for one polarisation and positive for another, and that is the widest of several such stretches. But to count as hyperbolic it has to be larger in size than ε₂ in both, and no such range is 0.05 eV wide. Within that stretch it comes nearest at 3.00 eV, where ε is −4.9 + 9.0i at 49° from a and 1.2 + 9.1i along b."]}, "run_times": {"this_property": ["r²SCAN single point with independent-particle optics (9 atoms, 400 k-points, 200-point k-mesh for the optics, 127 bands, k·p interpolation between the k-points): 2.5 min on 4 vCPUs (AMD EPYC)."]}}